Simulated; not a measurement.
{"formula": "Mn2Mo3O8", "space_group": "P6_3mc", "property": "the paramagnet's gap, local moments and mass enhancement, from its d electrons' repulsion", "method": {"name": "DFT+DMFT, starting from the crystal as relaxed in r²SCAN+U (U = 1.7 eV on Mn and 2.7 eV on Mo)", "program": "w2dynamics 1.1.5; Quantum ESPRESSO 7.5; TRIQS 4.0.2", "settings": {"double_counting": "following", "kelvin": 600, "anion_u": true}, "run_in": "PBEsol+DMFT at 600 K", "by_quantity": ["band gap: PBEsol+DMFT at 600 K, paramagnetic"], "in_general": "Dynamical mean-field theory solves open d shells' density–density repulsion by quantum Monte Carlo, without magnetic order, spin–orbit coupling or correlations between atoms. It starts from DFT, with a fixed U lowering anions' p levels. U is from linear response (±0.5 eV), and J 70% of the atom's. Gaps are mostly within 1 eV of measurement (Fe₂O₃'s is nearly doubled), γ within about threefold. Some Mott insulators stay metallic. Its bands are r²SCAN's, or PBEsol's if that loop fails, lets a d count run away or loses a high spin. In our tests its gaps on r²SCAN's and PBEsol's bands differed by up to about 0.8 eV, either way. On r²SCAN's its γ was lower in 9 of 10 metals, typically by 15%, and so further below measurement in 8. On r²SCAN's bands over a third of the high-spin oxides of Mn, Fe and Co didn't settle, and so got no values. On PBEsol's, the fluoride MnF₂'s gap is 2 to 4 eV too narrow. Quantum ESPRESSO gives the bands and U. TRIQS gives the orbitals and lattice sums, and w2dynamics the Monte Carlo, which TRIQS repeats. Our own scripts run the loop, fit the self-energy, and derive gaps, masses and γ.", "caveats": ["A broad band may give none, though it holds many states. The gap is found from a self-energy that is continued from imaginary frequencies, so gaps that differ by under about 0.4 eV may differ only by noise.", "Hund's coupling, the double counting and the use of a U on anions were chosen here to suit measured gaps, masses and heat capacities, perhaps including this crystal's."]}, "structure": {"cell": {"a": 5.799, "c": 10.303}, "sites": [["Mn", "2b", "1/3", "2/3", 0], ["Mn", "2b", "1/3", "2/3", 0.4381], ["Mo", "6c", 0.1453, 0.8547, 0.7021], ["O", "2a", 0, 0, 0.0637], ["O", "2b", "1/3", "2/3", 0.8031], ["O", "6c", 0.1644, 0.8356, 0.3159], ["O", "6c", 0.4876, 0.5124, 0.5929]], "relaxed_in": "r²SCAN+U (U = 1.7 eV on Mn and 2.7 eV on Mo)", "starting_structure": "a measured one from the Crystallography Open Database"}, "values": {"paramagnet's_state_by_DMFT_(insulator_semimetal_bad_metal_damped_metal_or_Fermi_liquid)": "insulator", "paramagnet's_gap_by_DMFT_in_eV": 1.3, "magnetic_ions'_share_of_the_states_at_the_poorer_edge_of_the_gap_by_DMFT_taken_as_0_if_there_is_no_gap_or_a_wide_band_sets_it_in_%": 1, "mass_enhancement_by_DMFT": null, "electronic_heat_capacity_coefficient_γ_by_DMFT_per_formula_unit_in_mJ/(mol_K²)": null, "paramagnet's_largest_lasting_local_moment_along_one_axis_by_DMFT_in_μB": 4.8, "largest_instantaneous_local_moment_along_one_axis_by_DMFT_in_μB": 4.83}, "notes_on_the_results": {"notes": ["DFT+DMFT of the paramagnet at 600 K, by w2dynamics and TRIQS on Quantum ESPRESSO's PBEsol bands without spin. The p levels are lowered by a fixed U, from linear response in other compounds: 8 eV on O. The d shells have U from linear response and J at 70% of the free atom's: 6.8 and 0.76 eV for Mn1; 6.7 and 0.76 eV for Mn2; 3.8 and 0.53 eV for Mo. r²SCAN's bands were tried first, but the loop didn't settle in two runs.", "The paramagnet is an insulator, with a gap of 1.3 eV, where the bands have none. In their nearest 0.5 eV, the main bodies of states are 2% Mn1 d, 2% Mn2 d and 75% Mo d on the filled side and 0% Mn1 d, 1% Mn2 d and 76% Mo d on the empty one.", "Mn1's d shell holds 5.12 electrons with its share of the bonds (5.26 in the bands), and that number fluctuates by ±0.40. Electrons in each orbital, lowest level first (x lies along a, and z at right angles to a and b): e 1.01 × 2; t₂ (dz²) 1.03; t₂ 1.03 × 2.", "Mn1's moment is 4.83 μB at any instant, as a root mean square along one axis, and 4.81 μB of that lasts rather than being screened. Its d states peak at about −2.4 and +4.6 eV from the middle of the gap.", "Mn2's d shell holds 5.12 electrons with its share of the bonds (5.33 in the bands), and that number fluctuates by ±0.40. Electrons in each orbital, lowest level first (x lies along a, and z at right angles to a and b): t₂g (dz²) 1.01; t₂g 1.01 × 2; eg 1.05 × 2.", "Mn2's moment is 4.83 μB at any instant, as a root mean square along one axis, and 4.81 μB of that lasts rather than being screened. Its d states peak at about −3.1, −1.9 and +4.6 eV from the middle of the gap.", "Mo's d shell holds 3.65 electrons with its share of the bonds (3.87 in the bands), and that number fluctuates by ±1.09. Electrons in each orbital, lowest level first: t₂g 1.15; t₂g 1.03; t₂g 0.56; eg 0.43; eg 0.48.", "Mo's moment is 1.56 μB at any instant, as a root mean square along one axis, and 0.04 μB of that lasts rather than being screened. Its d states peak at about −6.3, −0.8, +1.1, +2.4 and +4.4 eV from the middle of the gap. Peaks that lie over 1 eV away are rough, and may merge. A broad band may give none, though it holds many states. The gap is found from a self-energy that is continued from imaginary frequencies, so gaps that differ by under about 0.4 eV may differ only by noise."]}, "run_times": {"this_calculation": ["Quantum ESPRESSO, DFPT@PBEsol linear-response Hubbard U with its ground state (26 atoms, 3 perturbed atoms, coarse k- and q-meshes): 2.0 h on 16 vCPUs (AMD EPYC)."]}}